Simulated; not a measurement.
{"formula": "Mg4Se3S", "space_group": "Pmn2_1", "property": "infrared spectrum", "method": {"name": "r²SCAN+rVV10, from the harmonic vibrations at Γ and the Born charges, with the response to a field in r²SCAN", "program": "dft", "known_error": "In our tests of r²SCAN on 200 measured infrared and Raman lines of 41 crystals, half of the frequencies were within 1.6% and nine in ten within 7%, soft ones worst, but no intensity was compared with a measurement."}, "notes": ["By symmetry, the optical modes are 10A2, seen in Raman spectra alone; and 13A1 + 9B1 + 13B2, seen in both Raman and infrared spectra.", "The lines are at their harmonic, transverse frequencies. Stability away from Γ wasn't calculated. Only some are described one by one, mostly the strongest. Intensities are areas, averaged over directions and for a mole of the formula as it's written. A relative one has the largest as 100, and is null where symmetry forbids the line. Brackets give the direction of the field that is absorbed. Only the main shares of the kinetic energy are given. A line with no motion named may still stretch bonds.", "The remaining notes are on the crystal's structure and ground state.", "The gap in r²SCAN+rVV10 is typically 20 to 30% too narrow, by our tests."], "caution": "The crystal's structure or ground state is in some doubt; see the notes after the results.", "structure": {"cell": {"a": 8.321, "b": 7.206, "c": 6.701}, "sites": [["Mg", "2a", 0, 0.1542, 0], ["Mg", "2a", 0, 0.8302, 0.4825], ["Mg", "4b", 0.243, 0.6711, 0.0005], ["Se", "2a", 0, 0.1629, 0.6163], ["Se", "4b", 0.2492, 0.3322, 0.1168], ["S", "2a", 0, 0.8315, 0.1164]], "relaxed_in": "r²SCAN+rVV10", "starting_structure": "a calculated one from the Alexandria database"}, "values": {"infrared_active_lines": 35, "strongest_line_cm-1": 266, "its_intensity_km_per_mol": 540, "total_intensity_km_per_mol": 2510, "highest_polar_longitudinal_frequency_cm-1": 383, "lines": [{"frequency_cm-1": 58, "symmetry": "A2", "relative_intensity": null, "raman_active": true, "kinetic_energy": "Se 76%, Mg 23%"}, {"frequency_cm-1": 266, "symmetry": "A1 (∥ c)", "relative_intensity": 100, "raman_active": true, "kinetic_energy": "Mg 77%, Se 23%", "motion": "stretches Mg–Se"}, {"frequency_cm-1": 277, "symmetry": "B1 (∥ a)", "relative_intensity": 29, "raman_active": true, "kinetic_energy": "Mg 81%, Se 19%", "motion": "stretches Mg–Se"}, {"frequency_cm-1": 277, "symmetry": "B2 (∥ b)", "relative_intensity": 76, "raman_active": true, "kinetic_energy": "Mg 77%, Se 23%", "motion": "stretches Mg–Se"}, {"frequency_cm-1": 281, "symmetry": "B1 (∥ a)", "relative_intensity": 45, "raman_active": true, "kinetic_energy": "Mg 80%, Se 20%", "motion": "stretches Mg–Se"}, {"frequency_cm-1": 301, "symmetry": "B2 (∥ b)", "relative_intensity": 22, "raman_active": true, "kinetic_energy": "Mg 85%", "motion": "stretches Mg–Se"}, {"frequency_cm-1": 326, "symmetry": "A1 (∥ c)", "relative_intensity": 58, "raman_active": true, "kinetic_energy": "Mg 51%, S 47%", "motion": "stretches Mg–S"}, {"frequency_cm-1": 328, "symmetry": "B1 (∥ a)", "relative_intensity": 69, "raman_active": true, "kinetic_energy": "Mg 51%, S 48%", "motion": "stretches Mg–S"}, {"frequency_cm-1": 337, "symmetry": "B2 (∥ b)", "relative_intensity": 44, "raman_active": true, "kinetic_energy": "Mg 60%, S 39%", "motion": "stretches Mg–S"}, {"frequency_cm-1": 342, "symmetry": "A2", "relative_intensity": null, "raman_active": true, "kinetic_energy": "Mg 57%, S 43%", "motion": "stretches Mg–S"}], "all_absorbing_lines_cm-1": [63, 86, 87, 94, 95, 99, 117, 118, 120, 128, 145, 179, 189, 190, 197, 201, 266, 266, 266, 269, 277, 277, 277, 281, 290, 291, 291, 301, 311, 322, 326, 328, 330, 330, 337], "their_relative_intensities": [0, 0, 0, 0, 0, 0, 0, 0, 0, 0, 0, 1, 1, 1, 1, 0, 5, 100, 0, 0, 29, 0, 76, 45, 1, 0, 0, 22, 0, 2, 58, 69, 6, 2, 44]}, "ground_state": {"method": "r²SCAN+rVV10", "program": "dft", "energy_above_hull_meV_per_atom": 29, "magnetic_order": "none"}, "notes_on_the_results": {"notes": ["The Born charges, as means over directions and each element's atoms, are 1.91 for Mg, −1.87 for Se and −2.03 for S.", "The remaining notes are on the crystal's structure and ground state.", "Learned potentials relaxed some other structures of this formula and put them higher, and DFT didn't calculate them, so one may still be lower."]}, "run_times": {"this_property": ["r²SCAN+rVV10 finite-difference Γ-point phonons with their ground state (16 atoms, 24 k-points): 8.2 min on 16 vCPUs (AMD EPYC).", "r²SCAN DFPT permittivity and Born charges with their ground state (16 atoms, 24 k-points, 6×6×6 k-mesh for the field's response in a reduced basis): 2.1 min on 16 vCPUs (AMD EPYC).", "Together these used 2.7 vCPU-hours."]}}